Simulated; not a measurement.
{"formula": "MgPtSb", "space_group": "F-43m", "property": "Mössbauer parameters", "of": {"nucleus": "121Sb"}, "method": {"name": "r²SCAN", "program": "dft", "known_error": "In our tests its isomer shifts missed 16 measured ones by 0.5 mm/s on average, and its quadrupole couplings missed 83 measured ones of various elements, three of them Sb's, by 10% in the median."}, "notes": ["The parameters are for atoms at rest.", "The isomer shift is against InSb, from the density at the nucleus by a straight line that is fitted to measured shifts. In our tests that line put InSb itself at +0.47 mm/s, and not at zero. How well it ranks similar crystals hasn't been tested.", "The values leave out spin–orbit coupling."], "values": {"sites": {"Sb": {"isomer_shift_mm_per_s": 1.19, "quadrupole_coupling_mm_per_s": 0}}}, "structure": {"cell": {"a": 6.293}, "sites": [["Mg", "4a", 0, 0, 0], ["Pt", "4c", 0.25, 0.25, 0.25], ["Sb", "4b", 0.5, 0.5, 0.5]], "relaxed_in": "r²SCAN", "starting_structure": "a calculated one from the Materials Project"}, "ground_state": {"method": "r²SCAN", "program": "dft", "energy_above_hull_meV_per_atom": 0, "magnetic_order": "none"}, "notes_on_the_results": {"notes": ["By Löwdin's projections, Sb's valence shell holds 1.74 s and 3.90 p electrons. These counts move charge from anions to cations, so they compare only between sites with like neighbours, and to about 0.03 electron. In a few test crystals an s electron was worth about −19 mm/s of shift, and a p electron +1."]}, "run_times": {"this_property": ["r²SCAN single point with electric field gradients, 2 runs (3 atoms): 12 s (18×18×18 k-mesh) and 23 s (25×25×25 k-mesh) on 4 vCPUs (Intel Xeon).", "r²SCAN single point (3 atoms, 15×15×15 k-mesh): 10 s on 4 vCPUs (Intel Xeon).", "Together these used 3.0 vCPU-minutes."]}}